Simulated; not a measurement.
{"conductor": "Ta (bcc)", "boundary": "Σ65 (11 3 0)[001] symmetric tilt boundary", "disorientation_deg": 30.5, "series": ["The resistance of grain boundaries in Ta (bcc): symmetric tilt about [001]", "The resistance of the Σ65 (11 3 0)[001] symmetric tilt boundary in cubic conductors"], "method": "Landauer transmission at zero bias between two semi-infinite perfect crystals, from plane-wave PAW DFT in our DFT code, in r²SCAN, PBEsol, LAK (the meta-GGA of Lebeda, Aschebrock and Kümmel) and PBEsol+SOC (with spin–orbit coupling), all on one structure. The junction's potential comes from a slab of 178 atoms, with about 15 Å or more of each crystal, k-points that span 38 Å or more, a Gaussian smearing of 0.1 eV and no search for lower electronic states. Each crystal's potential comes from a bulk run of its own. The plane waves fade out smoothly around 330 eV in r²SCAN, 300 eV in PBEsol, 570 eV in LAK and 300 eV in PBEsol+SOC. The conductance per area, G, is averaged over the electrons' energies at 300 K, with the atoms at rest, and is summed over 257 inequivalent k-points in r²SCAN, which the program refined. With G₁ and G₂ the perfect crystals' ballistic conductances, the specific resistance is 1/G − (1/G₁ + 1/G₂)/2, a formula that takes the arriving electrons' directions to be randomised. 1 fΩ m² is 10⁻¹⁵ Ω m². In r²SCAN, PBEsol, LAK and PBEsol+SOC we left out the program's second self-consistent run, at 300 K and on refined k-points.", "structure_found_by": "The clean boundary is flat, ordered and at 0 K. 1,709 trials on interatomic potentials, ranked by the learned potential PET-MAD, proposed its forms. r²SCAN relaxed the best in a periodic bicrystal, whose boundaries are about 16 Å apart, and this is the lowest that ended soundly, or the simplest that ties with it. It was then set between two perfect crystals at r²SCAN's lattice, which were held at the offset of that bicrystal's grains, and r²SCAN relaxed the 22 Å between them again, in a slab with about 7 Å or more of each.", "tests": "On 15 ordered grain boundaries in 11 conductors, 25 Å of each crystal in the slab changed the resistance by at most 0.5%. Relaxing a region about 10 Å thicker around each of those boundaries changed its resistance by at most 2%. As a second code, SIESTA with TBtrans repeated 200 of our smaller ordered boundaries in PBEsol, on the same structures and by the same formula. Of those, 95 had a guest, and 183 were drawn at random. It gave no result on 2 more. Our DFT code's whole resistance differed from SIESTA's by a median 1.3%, and by at most 20%.", "lab_check": "This method missed its lab check. As a share of what measured polycrystals show for each boundary crossed, which is itself uncertain by up to twofold, the median resistance of clean coincidence boundaries was about 90% in Al, 20% in Cu and 20% in Ni. Against less certain measurements it was about 50% in Au and 80% in Mo. Aluminium's coherent twin resisted 9 times as much as in its one measurement, in each of two programs. Earlier studies by this method missed too, as real boundaries in bulk metals resisted more than the calculated ones.", "results": {"r²SCAN": {"specific_resistance_fOhm_m2": 0.632, "conductance_per_fOhm_m2": 0.835, "perfect_crystal's_ballistic_conductance_per_fOhm_m2": 1.77, "percent_of_channels_reflected": 52.8, "program's_estimate_of_the_k_sum's_error_in_the_conductance_percent": 0.9}, "PBEsol": {"specific_resistance_fOhm_m2": 0.596, "conductance_per_fOhm_m2": 0.8716, "perfect_crystal's_ballistic_conductance_per_fOhm_m2": 1.81, "percent_of_channels_reflected": 52.0, "program's_estimate_of_the_k_sum's_error_in_the_conductance_percent": 0.8}, "LAK": {"specific_resistance_fOhm_m2": 0.686, "conductance_per_fOhm_m2": 0.7823, "perfect_crystal's_ballistic_conductance_per_fOhm_m2": 1.69, "percent_of_channels_reflected": 53.6, "program's_estimate_of_the_k_sum's_error_in_the_conductance_percent": 0.7}, "PBEsol+SOC": {"specific_resistance_fOhm_m2": 0.608, "conductance_per_fOhm_m2": 0.8611, "perfect_crystal's_ballistic_conductance_per_fOhm_m2": 1.81, "percent_of_channels_reflected": 52.3, "program's_estimate_of_the_k_sum's_error_in_the_conductance_percent": 0.9}}, "range_across_methods_as_percent_of_their_mean": 14.2, "resistivity_that_one_such_boundary_across_a_line_every_10_nm_would_add_uOhm_cm": {"r²SCAN": 6.32, "PBEsol": 5.96, "LAK": 6.86, "PBEsol+SOC": 6.08}, "copper_calculated_likewise": {"boundary": "Σ5 (210)[001] symmetric tilt boundary", "specific_resistance_fOhm_m2": {"r²SCAN": 0.142, "PBEsol": 0.14, "LAK": 0.146}, "this_boundary's_over_that": {"r²SCAN": 4.5, "PBEsol": 4.3, "LAK": 4.7}}, "the_boundary": {"about": "In r²SCAN, for the clean boundary in the periodic bicrystal. A bond joins atoms within 3.99 Å. An atom is disturbed if its neighbours lie, as a root mean square, over a tenth of the shortest bond from their places in either grain.", "lattice_constants_A": [3.305, 3.305, 3.305], "energy_J_m2": 1.529, "excess_volume_A3_per_A2": 0.21, "repeat's_area_A2": 62.3, "the_boundary's_plane_is": "no mirror or glide plane", "disturbed_atoms_per_nm2": 27.3, "net_bonds_missing_per_nm2": 11.2, "shortest_distances_A": {"bicrystal": {"Ta–Ta": 2.63}, "bulk": {"Ta–Ta": 2.86}}}, "its_electrons": {"method": "r²SCAN", "percent_reflected_at_0.15_eV_below_the_Fermi_level_at_it_and_0.15_eV_above": [54, 53, 52], "least_and_most_Bader_charge_e": {"between_the_crystals": {"Ta": [-0.43, 0.15]}, "in_the_lower_crystal": {"Ta": 0.0}}}, "structure": {"repeat_in_the_plane_A": [[3.3048, 0.0, 0.0], [1.6524, 18.8404, 0.0]], "lower_crystal": {"fills_the_heights_below_A": 4.958, "vectors_A": [[3.3048, 0.0, 0.0], [1.6524, 18.8404, 0.0], [1.6524, 5.2173, 0.2899]], "atoms_A": [["Ta", 2.479, 4.419, 8.002]]}, "atoms_between_A": [["Ta", 0.826, 8.782, 5.096], ["Ta", 2.479, 13.98, 5.393], ["Ta", 2.479, 0.347, 5.684], ["Ta", 0.826, 5.58, 5.963], ["Ta", 2.479, 10.808, 6.265], ["Ta", 4.131, 16.001, 6.567], ["Ta", 0.826, 2.373, 6.836], ["Ta", 2.479, 7.623, 7.118], ["Ta", 4.131, 12.834, 7.428], ["Ta", 2.479, 18.029, 7.717], ["Ta", 2.479, 4.419, 7.976], ["Ta", 4.131, 9.654, 8.297], ["Ta", 2.479, 14.839, 8.618], ["Ta", 2.479, 1.222, 8.874], ["Ta", 0.826, 6.481, 9.125], ["Ta", 2.479, 11.675, 9.483], ["Ta", 4.131, 16.851, 9.764], ["Ta", 0.826, 3.267, 10.01], ["Ta", 2.479, 8.525, 10.327], ["Ta", 4.131, 13.695, 10.662], ["Ta", 0.826, 0.043, 10.891], ["Ta", 2.479, 5.335, 11.119], ["Ta", 4.131, 10.524, 11.523], ["Ta", 2.479, 15.689, 11.854], ["Ta", 2.479, 2.088, 12.009], ["Ta", 0.826, 7.303, 12.306], ["Ta", 2.479, 12.589, 12.684], ["Ta", 4.131, 17.763, 12.906], ["Ta", 0.826, 4.311, 13.092], ["Ta", 2.479, 9.221, 13.469], ["Ta", 4.131, 14.492, 14.007], ["Ta", 0.826, 0.848, 14.111], ["Ta", 2.479, 6.345, 14.584], ["Ta", 4.131, 11.477, 14.631], ["Ta", 2.479, 16.591, 14.808], ["Ta", 2.479, 2.953, 14.813], ["Ta", 2.479, 9.778, 16.059], ["Ta", 0.826, 4.654, 16.225], ["Ta", 4.131, 18.392, 16.248], ["Ta", 2.479, 13.195, 16.29], ["Ta", 0.826, 7.69, 16.804], ["Ta", 2.479, 2.406, 17.375], ["Ta", 2.479, 16.083, 17.424], ["Ta", 4.131, 11.141, 17.789], ["Ta", 2.479, 5.798, 18.125], ["Ta", 0.826, 0.423, 18.43], ["Ta", 4.131, 14.123, 18.594], ["Ta", 2.479, 8.952, 18.908], ["Ta", 0.826, 3.718, 19.282], ["Ta", 4.131, 17.269, 19.465], ["Ta", 2.479, 12.151, 19.79], ["Ta", 0.826, 6.927, 20.098], ["Ta", 2.479, 1.658, 20.405], ["Ta", 2.479, 15.298, 20.62], ["Ta", 4.131, 10.106, 20.931], ["Ta", 2.479, 4.873, 21.282], ["Ta", 2.479, 18.441, 21.547], ["Ta", 4.131, 13.28, 21.815], ["Ta", 2.479, 8.077, 22.102], ["Ta", 0.826, 2.819, 22.432], ["Ta", 4.131, 16.431, 22.69], ["Ta", 2.479, 11.244, 22.988], ["Ta", 0.826, 6.039, 23.292], ["Ta", 2.479, 0.791, 23.581], ["Ta", 2.479, 14.416, 23.854], ["Ta", 0.826, 9.212, 24.149], ["Ta", 2.479, 3.994, 24.447], ["Ta", 2.479, 17.603, 24.725], ["Ta", 4.131, 12.391, 25.017], ["Ta", 2.479, 7.182, 25.317], ["Ta", 0.826, 1.955, 25.605], ["Ta", 4.131, 15.581, 25.89], ["Ta", 2.479, 10.366, 26.182], ["Ta", 0.826, 5.156, 26.476]], "upper_crystal": {"fills_the_heights_above_A": 26.614, "vectors_A": [[-3.3048, 0.0, 0.0], [-1.6524, -18.8404, 0.0], [-1.6524, -5.2173, 0.2899]], "atoms_A": [["Ta", 2.479, 14.422, 23.861]]}}, "run_times": ["r²SCAN relaxation between two leads, in our DFT code (122 atoms): 22 s on one H100.", "r²SCAN transmission in our DFT code (178 atoms): 261 s on one H100.", "PBEsol transmission in our DFT code (178 atoms): 224 s on one H100.", "LAK transmission in our DFT code (178 atoms): 290 s on one H100.", "PBEsol+SOC transmission in our DFT code (178 atoms): 1,333 s on one H100."]}